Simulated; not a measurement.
{"formula": "AgSb3Te4", "space_group": "I4/mmm", "property": "band gap", "method": {"name": "HSE06, without phonons or spin–orbit coupling", "program": "dft", "known_error": "In our tests HSE06 closed several narrow gaps, of up to 0.3 eV, and an optical one of 0.75 eV. A zero can also be false where the real crystal has a lower symmetry."}, "notes": ["The calculation keeps the crystal's symmetry, so it could miss a gap that needs orbitals or charges to order, or atoms to pair."], "values": {"band_gap_eV": 0.0, "band_gap_with_spin_orbit_eV": null}, "structure": {"cell": {"a": 6.204, "c": 12.188}, "sites": [["Ag", "2a", 0, 0, 0], ["Sb", "2b", 0, 0, 0.5], ["Sb", "4d", 0, 0.5, 0.25], ["Te", "4c", 0, 0.5, 0], ["Te", "4e", 0, 0, 0.2462]], "relaxed_in": "r²SCAN+rVV10", "starting_structure": "a calculated one from the Alexandria database"}, "ground_state": {"method": "r²SCAN+rVV10", "program": "dft", "energy_above_hull_meV_per_atom": 78, "band_gap_eV": 0.0, "band_gap_with_spin_orbit_eV": 0.0, "magnetic_order": "none"}, "notes_on_the_results": {"notes": ["HSE06 with spin–orbit coupling wasn't run, since so plain a metal would have no gap with it either."]}, "run_times": {"this_property": ["HSE06 single point with band energies (8 atoms, 75 k-points, bands at 8 k-points): 29 s on 16 vCPUs (Intel Xeon).", "HSE06 single point (8 atoms, 75 k-points): 15 s on 16 vCPUs (AMD EPYC).", "Together these used 12 vCPU-minutes."]}}